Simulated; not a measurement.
{"series": "the step X• + HF → X–F + H (X is the site's own atom), at the dangling bonds in a stack of nitrided SiO₂ on 4H-SiC(11-20)", "what_changes": "the site", "about": "These values are gathered from the members' own records, and the series may have further members that aren't given here. A pair of members is compared in the methods that have both. The methods disagree on it if two put it in opposite orders, each by more than any stated margin, and it's otherwise too close to tell if one is within that margin. Signs are counted likewise. A percentage is null where the mean size is within the margin. Agreement between methods doesn't show that they're right.", "quantities": [{"quantity": "the barrier from the start, in eV", "methods_and_checks": ["Plane-wave PAW DFT, with waves that fade out about a cutoff of 510 eV and end at 561, the one k-point (¼, ¼, ¼) and 0.01 eV of Gaussian smearing. A learned potential proposed each route, and r²SCAN and HSE06 each relaxed its ends and its elastic band, unless a member's note says otherwise. The other hybrids are single points on HSE06's path, and the other functionals on r²SCAN's. Each member has its own lowest route, so the partner atoms can differ, as well as what the series changes. A route has a start and an end. Each is this route's own local minimum, with the reactants or the products side by side, and their lowest form can lie well under it. A site alone was relaxed once from the clean stack's structure, with no search for lower forms. Against 10 measured activation energies of H₂'s reaction with dangling bonds and of the H's loss, with zero-point terms, HSE06 was 0.35 eV off on average (16% of their size). That missed our marks, but beat predicting no change between like cases. The others' mean misses were: HISS 0.36 eV (17%), r²SCAN 0.39 eV (18%). At the Si and Ge of a channel, its barriers counted from H₂ in the gas were on average 0.33 eV too low (21%), and its energies to free an H atom 0.48 eV too high (18%). Some of the measured barriers count from H₂ dissolved in the oxide, which could move that first error by 0.1 eV (6%) either way. Those are all in Si, SiGe, SiC or SiO₂, and no other material's, passivant's or step's energy was checked."], "members": [{"member": "a dangling bond on Si, backed by two C and one N, at H162, 0.6 Å into the 4H-SiC from interface 1, 4H-SiC(11-20) under nitrided SiO₂", "note": "In r²SCAN another route's end, with the products placed otherwise, lies 0.21 eV under this one's, so the barrier from there is that much higher.", "HSE06": 0.84, "HISS": 0.93, "LC-ωPBE": 0.8, "r²SCAN": 0.73, "r²SCAN+rVV10": 0.73, "RPBE": 0.67}, {"member": "a dangling bond on Si, backed by two C and one N, at H164, 0.6 Å into the 4H-SiC from interface 2, 4H-SiC(11-20) under nitrided SiO₂", "HSE06": 0.78, "HISS": 0.88, "LC-ωPBE": 0.76, "r²SCAN": 0.73, "r²SCAN+rVV10": 0.73, "RPBE": 0.6}], "agreement": {"margin": 0.05, "all methods": {"on_each_member's_sign": {"agree": 2, "disagree": 0}, "on_each_pair's_order": {"agree": 0, "disagree": 0, "too_close_to_tell": 1}}, "HISS against HSE06": {"on_each_member's_sign": {"agree": 2, "disagree": 0}, "on_each_pair's_order": {"agree": 0, "disagree": 0, "too_close_to_tell": 1}, "mean_difference": 0.095, "mean_absolute_difference_as_percent_of_the_mean_size": 11.7, "mean_absolute_difference_in_changes_between_members_as_percent_of_their_mean_size": 16.7}, "LC-ωPBE against HSE06": {"on_each_member's_sign": {"agree": 2, "disagree": 0}, "on_each_pair's_order": {"agree": 0, "disagree": 0, "too_close_to_tell": 1}, "mean_difference": -0.03, "mean_absolute_difference_as_percent_of_the_mean_size": 3.7, "mean_absolute_difference_in_changes_between_members_as_percent_of_their_mean_size": 33.3}, "r²SCAN against HSE06": {"on_each_member's_sign": {"agree": 2, "disagree": 0}, "on_each_pair's_order": {"agree": 0, "disagree": 0, "too_close_to_tell": 1}, "mean_difference": -0.08, "mean_absolute_difference_as_percent_of_the_mean_size": 9.9, "mean_absolute_difference_in_changes_between_members_as_percent_of_their_mean_size": 100.0}, "r²SCAN+rVV10 against HSE06": {"on_each_member's_sign": {"agree": 2, "disagree": 0}, "on_each_pair's_order": {"agree": 0, "disagree": 0, "too_close_to_tell": 1}, "mean_difference": -0.08, "mean_absolute_difference_as_percent_of_the_mean_size": 9.9, "mean_absolute_difference_in_changes_between_members_as_percent_of_their_mean_size": 100.0}, "RPBE against HSE06": {"on_each_member's_sign": {"agree": 2, "disagree": 0}, "on_each_pair's_order": {"agree": 1, "disagree": 0}, "mean_difference": -0.175, "mean_absolute_difference_as_percent_of_the_mean_size": 21.6, "mean_absolute_difference_in_changes_between_members_as_percent_of_their_mean_size": 16.7}}}, {"quantity": "the reverse barrier, in eV", "methods_and_checks": ["Plane-wave PAW DFT, with waves that fade out about a cutoff of 510 eV and end at 561, the one k-point (¼, ¼, ¼) and 0.01 eV of Gaussian smearing. A learned potential proposed each route, and r²SCAN and HSE06 each relaxed its ends and its elastic band, unless a member's note says otherwise. The other hybrids are single points on HSE06's path, and the other functionals on r²SCAN's. Each member has its own lowest route, so the partner atoms can differ, as well as what the series changes. A route has a start and an end. Each is this route's own local minimum, with the reactants or the products side by side, and their lowest form can lie well under it. A site alone was relaxed once from the clean stack's structure, with no search for lower forms. Against 10 measured activation energies of H₂'s reaction with dangling bonds and of the H's loss, with zero-point terms, HSE06 was 0.35 eV off on average (16% of their size). That missed our marks, but beat predicting no change between like cases. The others' mean misses were: HISS 0.36 eV (17%), r²SCAN 0.39 eV (18%). At the Si and Ge of a channel, its barriers counted from H₂ in the gas were on average 0.33 eV too low (21%), and its energies to free an H atom 0.48 eV too high (18%). Some of the measured barriers count from H₂ dissolved in the oxide, which could move that first error by 0.1 eV (6%) either way. Those are all in Si, SiGe, SiC or SiO₂, and no other material's, passivant's or step's energy was checked."], "members": [{"member": "a dangling bond on Si, backed by two C and one N, at H162, 0.6 Å into the 4H-SiC from interface 1, 4H-SiC(11-20) under nitrided SiO₂", "note": "In r²SCAN another route's end, with the products placed otherwise, lies 0.21 eV under this one's, so the barrier from there is that much higher.", "HSE06": 1.14, "HISS": 1.26, "LC-ωPBE": 1.17, "r²SCAN": 1.12, "r²SCAN+rVV10": 1.12, "RPBE": 0.92}, {"member": "a dangling bond on Si, backed by two C and one N, at H164, 0.6 Å into the 4H-SiC from interface 2, 4H-SiC(11-20) under nitrided SiO₂", "HSE06": 1.66, "HISS": 1.86, "LC-ωPBE": 1.77, "r²SCAN": 1.64, "r²SCAN+rVV10": 1.64, "RPBE": 1.43}], "agreement": {"margin": 0.05, "all methods": {"on_each_member's_sign": {"agree": 2, "disagree": 0}, "on_each_pair's_order": {"agree": 1, "disagree": 0}}, "HISS against HSE06": {"on_each_member's_sign": {"agree": 2, "disagree": 0}, "on_each_pair's_order": {"agree": 1, "disagree": 0}, "mean_difference": 0.16, "mean_absolute_difference_as_percent_of_the_mean_size": 11.4, "mean_absolute_difference_in_changes_between_members_as_percent_of_their_mean_size": 15.4}, "LC-ωPBE against HSE06": {"on_each_member's_sign": {"agree": 2, "disagree": 0}, "on_each_pair's_order": {"agree": 1, "disagree": 0}, "mean_difference": 0.07, "mean_absolute_difference_as_percent_of_the_mean_size": 5.0, "mean_absolute_difference_in_changes_between_members_as_percent_of_their_mean_size": 15.4}, "r²SCAN against HSE06": {"on_each_member's_sign": {"agree": 2, "disagree": 0}, "on_each_pair's_order": {"agree": 1, "disagree": 0}, "mean_difference": -0.02, "mean_absolute_difference_as_percent_of_the_mean_size": 1.4, "mean_absolute_difference_in_changes_between_members_as_percent_of_their_mean_size": 0.0}, "r²SCAN+rVV10 against HSE06": {"on_each_member's_sign": {"agree": 2, "disagree": 0}, "on_each_pair's_order": {"agree": 1, "disagree": 0}, "mean_difference": -0.02, "mean_absolute_difference_as_percent_of_the_mean_size": 1.4, "mean_absolute_difference_in_changes_between_members_as_percent_of_their_mean_size": 0.0}, "RPBE against HSE06": {"on_each_member's_sign": {"agree": 2, "disagree": 0}, "on_each_pair's_order": {"agree": 1, "disagree": 0}, "mean_difference": -0.225, "mean_absolute_difference_as_percent_of_the_mean_size": 16.1, "mean_absolute_difference_in_changes_between_members_as_percent_of_their_mean_size": 1.9}}}, {"quantity": "the reaction energy, in eV", "methods_and_checks": ["Plane-wave PAW DFT, with waves that fade out about a cutoff of 510 eV and end at 561, the one k-point (¼, ¼, ¼) and 0.01 eV of Gaussian smearing. A learned potential proposed each route, and r²SCAN and HSE06 each relaxed its ends and its elastic band, unless a member's note says otherwise. The other hybrids are single points on HSE06's path, and the other functionals on r²SCAN's. Each member has its own lowest route, so the partner atoms can differ, as well as what the series changes. A route has a start and an end. Each is this route's own local minimum, with the reactants or the products side by side, and their lowest form can lie well under it. A site alone was relaxed once from the clean stack's structure, with no search for lower forms. Against 10 measured activation energies of H₂'s reaction with dangling bonds and of the H's loss, with zero-point terms, HSE06 was 0.35 eV off on average (16% of their size). That missed our marks, but beat predicting no change between like cases. The others' mean misses were: HISS 0.36 eV (17%), r²SCAN 0.39 eV (18%). At the Si and Ge of a channel, its barriers counted from H₂ in the gas were on average 0.33 eV too low (21%), and its energies to free an H atom 0.48 eV too high (18%). Some of the measured barriers count from H₂ dissolved in the oxide, which could move that first error by 0.1 eV (6%) either way. Those are all in Si, SiGe, SiC or SiO₂, and no other material's, passivant's or step's energy was checked."], "members": [{"member": "a dangling bond on Si, backed by two C and one N, at H162, 0.6 Å into the 4H-SiC from interface 1, 4H-SiC(11-20) under nitrided SiO₂", "note": "In r²SCAN another route's end, with the products placed otherwise, lies 0.21 eV under this one's, so the barrier from there is that much higher.", "HSE06": -0.3, "HISS": -0.34, "LC-ωPBE": -0.37, "r²SCAN": -0.39, "r²SCAN+rVV10": -0.39, "RPBE": -0.25}, {"member": "a dangling bond on Si, backed by two C and one N, at H164, 0.6 Å into the 4H-SiC from interface 2, 4H-SiC(11-20) under nitrided SiO₂", "HSE06": -0.88, "HISS": -0.98, "LC-ωPBE": -1.01, "r²SCAN": -0.91, "r²SCAN+rVV10": -0.92, "RPBE": -0.83}], "agreement": {"margin": 0.05, "all methods": {"on_each_member's_sign": {"agree": 2, "disagree": 0}, "on_each_pair's_order": {"agree": 1, "disagree": 0}}, "HISS against HSE06": {"on_each_member's_sign": {"agree": 2, "disagree": 0}, "on_each_pair's_order": {"agree": 1, "disagree": 0}, "mean_difference": -0.07, "mean_absolute_difference_as_percent_of_the_mean_size": 11.9, "mean_absolute_difference_in_changes_between_members_as_percent_of_their_mean_size": 10.3}, "LC-ωPBE against HSE06": {"on_each_member's_sign": {"agree": 2, "disagree": 0}, "on_each_pair's_order": {"agree": 1, "disagree": 0}, "mean_difference": -0.1, "mean_absolute_difference_as_percent_of_the_mean_size": 16.9, "mean_absolute_difference_in_changes_between_members_as_percent_of_their_mean_size": 10.3}, "r²SCAN against HSE06": {"on_each_member's_sign": {"agree": 2, "disagree": 0}, "on_each_pair's_order": {"agree": 1, "disagree": 0}, "mean_difference": -0.06, "mean_absolute_difference_as_percent_of_the_mean_size": 10.2, "mean_absolute_difference_in_changes_between_members_as_percent_of_their_mean_size": 10.3}, "r²SCAN+rVV10 against HSE06": {"on_each_member's_sign": {"agree": 2, "disagree": 0}, "on_each_pair's_order": {"agree": 1, "disagree": 0}, "mean_difference": -0.065, "mean_absolute_difference_as_percent_of_the_mean_size": 11.0, "mean_absolute_difference_in_changes_between_members_as_percent_of_their_mean_size": 8.6}, "RPBE against HSE06": {"on_each_member's_sign": {"agree": 2, "disagree": 0}, "on_each_pair's_order": {"agree": 1, "disagree": 0}, "mean_difference": 0.05, "mean_absolute_difference_as_percent_of_the_mean_size": 8.5, "mean_absolute_difference_in_changes_between_members_as_percent_of_their_mean_size": 0.0}}}, {"quantity": "the top's height over the separated reactants, with the site neutral, any molecule in the gas and any carrier at the band edge of 4H-SiC, in eV", "methods_and_checks": ["Plane-wave PAW DFT, with waves that fade out about a cutoff of 510 eV and end at 561, the one k-point (¼, ¼, ¼) and 0.01 eV of Gaussian smearing. A learned potential proposed each route, and r²SCAN and HSE06 each relaxed its ends and its elastic band, unless a member's note says otherwise. The other hybrids are single points on HSE06's path, and the other functionals on r²SCAN's. Each member has its own lowest route, so the partner atoms can differ, as well as what the series changes. A route has a start and an end. Each is this route's own local minimum, with the reactants or the products side by side, and their lowest form can lie well under it. A site alone was relaxed once from the clean stack's structure, with no search for lower forms. Against 10 measured activation energies of H₂'s reaction with dangling bonds and of the H's loss, with zero-point terms, HSE06 was 0.35 eV off on average (16% of their size). That missed our marks, but beat predicting no change between like cases. The others' mean misses were: HISS 0.36 eV (17%), r²SCAN 0.39 eV (18%). At the Si and Ge of a channel, its barriers counted from H₂ in the gas were on average 0.33 eV too low (21%), and its energies to free an H atom 0.48 eV too high (18%). Some of the measured barriers count from H₂ dissolved in the oxide, which could move that first error by 0.1 eV (6%) either way. Those are all in Si, SiGe, SiC or SiO₂, and no other material's, passivant's or step's energy was checked."], "members": [{"member": "a dangling bond on Si, backed by two C and one N, at H162, 0.6 Å into the 4H-SiC from interface 1, 4H-SiC(11-20) under nitrided SiO₂", "note": "In r²SCAN another route's end, with the products placed otherwise, lies 0.21 eV under this one's, so the barrier from there is that much higher.", "HSE06": 0.95, "HISS": 1.0, "LC-ωPBE": 0.92, "r²SCAN": 0.66, "r²SCAN+rVV10": 0.5, "RPBE": 1.13}, {"member": "a dangling bond on Si, backed by two C and one N, at H164, 0.6 Å into the 4H-SiC from interface 2, 4H-SiC(11-20) under nitrided SiO₂", "HSE06": 1.26, "HISS": 1.3, "LC-ωPBE": 1.24, "r²SCAN": 0.97, "r²SCAN+rVV10": 0.8, "RPBE": 1.52}], "agreement": {"margin": 0.05, "all methods": {"on_each_member's_sign": {"agree": 2, "disagree": 0}, "on_each_pair's_order": {"agree": 1, "disagree": 0}}, "HISS against HSE06": {"on_each_member's_sign": {"agree": 2, "disagree": 0}, "on_each_pair's_order": {"agree": 1, "disagree": 0}, "mean_difference": 0.045, "mean_absolute_difference_as_percent_of_the_mean_size": 4.1, "mean_absolute_difference_in_changes_between_members_as_percent_of_their_mean_size": 3.2}, "LC-ωPBE against HSE06": {"on_each_member's_sign": {"agree": 2, "disagree": 0}, "on_each_pair's_order": {"agree": 1, "disagree": 0}, "mean_difference": -0.025, "mean_absolute_difference_as_percent_of_the_mean_size": 2.3, "mean_absolute_difference_in_changes_between_members_as_percent_of_their_mean_size": 3.2}, "r²SCAN against HSE06": {"on_each_member's_sign": {"agree": 2, "disagree": 0}, "on_each_pair's_order": {"agree": 1, "disagree": 0}, "mean_difference": -0.29, "mean_absolute_difference_as_percent_of_the_mean_size": 26.2, "mean_absolute_difference_in_changes_between_members_as_percent_of_their_mean_size": 0.0}, "r²SCAN+rVV10 against HSE06": {"on_each_member's_sign": {"agree": 2, "disagree": 0}, "on_each_pair's_order": {"agree": 1, "disagree": 0}, "mean_difference": -0.455, "mean_absolute_difference_as_percent_of_the_mean_size": 41.2, "mean_absolute_difference_in_changes_between_members_as_percent_of_their_mean_size": 3.2}, "RPBE against HSE06": {"on_each_member's_sign": {"agree": 2, "disagree": 0}, "on_each_pair's_order": {"agree": 1, "disagree": 0}, "mean_difference": 0.22, "mean_absolute_difference_as_percent_of_the_mean_size": 19.9, "mean_absolute_difference_in_changes_between_members_as_percent_of_their_mean_size": 25.8}}}, {"quantity": "the reaction energy between the separated reactants and products, in eV", "methods_and_checks": ["Plane-wave PAW DFT, with waves that fade out about a cutoff of 510 eV and end at 561, the one k-point (¼, ¼, ¼) and 0.01 eV of Gaussian smearing. A learned potential proposed each route, and r²SCAN and HSE06 each relaxed its ends and its elastic band, unless a member's note says otherwise. The other hybrids are single points on HSE06's path, and the other functionals on r²SCAN's. Each member has its own lowest route, so the partner atoms can differ, as well as what the series changes. A route has a start and an end. Each is this route's own local minimum, with the reactants or the products side by side, and their lowest form can lie well under it. A site alone was relaxed once from the clean stack's structure, with no search for lower forms. Against 10 measured activation energies of H₂'s reaction with dangling bonds and of the H's loss, with zero-point terms, HSE06 was 0.35 eV off on average (16% of their size). That missed our marks, but beat predicting no change between like cases. The others' mean misses were: HISS 0.36 eV (17%), r²SCAN 0.39 eV (18%). At the Si and Ge of a channel, its barriers counted from H₂ in the gas were on average 0.33 eV too low (21%), and its energies to free an H atom 0.48 eV too high (18%). Some of the measured barriers count from H₂ dissolved in the oxide, which could move that first error by 0.1 eV (6%) either way. Those are all in Si, SiGe, SiC or SiO₂, and no other material's, passivant's or step's energy was checked."], "members": [{"member": "a dangling bond on Si, backed by two C and one N, at H162, 0.6 Å into the 4H-SiC from interface 1, 4H-SiC(11-20) under nitrided SiO₂", "note": "In r²SCAN another route's end, with the products placed otherwise, lies 0.21 eV under this one's, so the barrier from there is that much higher.", "HSE06": -0.63, "HISS": -0.77, "LC-ωPBE": -0.77, "r²SCAN": -0.74, "r²SCAN+rVV10": -0.83, "RPBE": -0.32}, {"member": "a dangling bond on Si, backed by two C and one N, at H164, 0.6 Å into the 4H-SiC from interface 2, 4H-SiC(11-20) under nitrided SiO₂", "HSE06": -0.52, "HISS": -0.67, "LC-ωPBE": -0.66, "r²SCAN": -0.65, "r²SCAN+rVV10": -0.74, "RPBE": -0.17}], "agreement": {"margin": 0.05, "all methods": {"on_each_member's_sign": {"agree": 2, "disagree": 0}, "on_each_pair's_order": {"agree": 1, "disagree": 0}}, "HISS against HSE06": {"on_each_member's_sign": {"agree": 2, "disagree": 0}, "on_each_pair's_order": {"agree": 1, "disagree": 0}, "mean_difference": -0.145, "mean_absolute_difference_as_percent_of_the_mean_size": 25.2, "mean_absolute_difference_in_changes_between_members_as_percent_of_their_mean_size": 9.1}, "LC-ωPBE against HSE06": {"on_each_member's_sign": {"agree": 2, "disagree": 0}, "on_each_pair's_order": {"agree": 1, "disagree": 0}, "mean_difference": -0.14, "mean_absolute_difference_as_percent_of_the_mean_size": 24.3, "mean_absolute_difference_in_changes_between_members_as_percent_of_their_mean_size": 0.0}, "r²SCAN against HSE06": {"on_each_member's_sign": {"agree": 2, "disagree": 0}, "on_each_pair's_order": {"agree": 1, "disagree": 0}, "mean_difference": -0.12, "mean_absolute_difference_as_percent_of_the_mean_size": 20.9, "mean_absolute_difference_in_changes_between_members_as_percent_of_their_mean_size": 18.2}, "r²SCAN+rVV10 against HSE06": {"on_each_member's_sign": {"agree": 2, "disagree": 0}, "on_each_pair's_order": {"agree": 1, "disagree": 0}, "mean_difference": -0.21, "mean_absolute_difference_as_percent_of_the_mean_size": 36.5, "mean_absolute_difference_in_changes_between_members_as_percent_of_their_mean_size": 18.2}, "RPBE against HSE06": {"on_each_member's_sign": {"agree": 2, "disagree": 0}, "on_each_pair's_order": {"agree": 1, "disagree": 0}, "mean_difference": 0.33, "mean_absolute_difference_as_percent_of_the_mean_size": 57.4, "mean_absolute_difference_in_changes_between_members_as_percent_of_their_mean_size": 36.4}}}]}